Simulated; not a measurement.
{"formula": "ScPtZn", "space_group": "Cmcm", "property": "core-level shift in X-ray photoemission", "of": {"line": "Sc 2p", "reference": "scandium, in space group 194"}, "method": {"name": "r²SCAN without spin–orbit coupling, with a core electron lifted to the Fermi level on one atom in a supercell of 36 atoms, and the valence electrons relaxed (ΔSCF). Our own script subtracts the reference crystal's result", "program": "VASP 6.6.1", "known_error": "In our tests on 43 lines of metals it missed the measured shifts by 0.3 eV on average, and Pd's and Pt's in intermetallics were about 0.6 too high."}, "notes": ["A positive shift is a higher binding energy than the reference's. The initial-state part is from the level's depth in the ground state, and the screening part is positive where the hole is screened less well than in the reference. Satellites, vibrations and surfaces are left out.", "The level's depth is from the crystal's own cell, and the screening part from two runs of the supercell with the same settings, with the hole and without. There the hole's atom is a species of its own, and the others may have softer PAW files.", "The reference was calculated at its measured structure."], "caution": "The crystal's structure or ground state is in some doubt; see the notes after the results.", "values": {"binding_energy_from_the_fermi_level_eV": 398.84, "binding_energy_shift_eV": 0.54, "initial_state_part_eV": 0.24, "screening_part_eV": 0.29, "counted_from": "the Fermi level", "reference_counted_from": "the Fermi level"}, "structure": {"cell": {"a": 4.232, "b": 9.251, "c": 5.241}, "sites": [["Sc", "4c", 0, 0.29, 0.25], ["Pt", "4c", 0, 0.599, 0.25], ["Zn", "4a", 0, 0, 0]], "relaxed_in": "r²SCAN", "starting_structure": "a calculated one from the Materials Project"}, "ground_state": {"method": "r²SCAN", "program": "our DFT code", "energy_above_hull_meV_per_atom": 0, "magnetic_order": "none"}, "notes_on_the_results": {"notes": ["The remaining notes are on the crystal's structure and ground state.", "Learned potentials relaxed some other structures of this formula and put them higher, and DFT didn't calculate them, so one may still be lower."]}, "run_times": {"this_property": ["VASP, r²SCAN ground state with its core levels, 2 runs: 26 s (2 atoms, 5,200 k-points) and 2.6 min (6 atoms, 960 k-points) on 16 vCPUs (AMD EPYC).", "VASP, r²SCAN ΔSCF core-level binding energy from a ground state and a core-hole run, 2 runs (36 atoms): 9.2 min (45 k-points) and 11 min (48 k-points) on 16 vCPUs.", "Together these used 6.2 vCPU-hours.", "Its runs, timed or not, include those on its reference."]}}